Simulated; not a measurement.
{"formula": "C18H42O2OsP2", "space_group": "P-1", "property": "Bader charges", "method": {"name": "r²SCAN+rVV10, with Bader's analysis of the density", "program": "our DFT code", "known_error": "In our tests on over 100 crystals, our DFT code's and VASP's mean charges of an element differed by 0.01 e in the median, and by about 0.3 e at most, in perchlorates, where our DFT code's match a calculation with all the electrons."}, "notes": ["Sites are numbered by element in the order of the structure's list, and are given only where an element's atoms differ by 0.05 e or more.", "A Bader charge is not an oxidation state: in a salt it's usually smaller, and in an alloy it also counts how the atoms share the space.", "Our own script averages the atoms' charges, and gives any maximum of the density on a bond between two like atoms of a non-metal or metalloid to those atoms.", "The values leave out spin–orbit coupling.", "The remaining notes are on the crystal's structure and ground state.", "In a crystal of molecules, the gap in r²SCAN+rVV10 was typically 35 to 45% narrower than by G₀W₀ in our tests.", "With spin–orbit coupling a gap in r²SCAN+rVV10 is usually too narrow, so it needn't be nearer the real one than the gap without."], "values": {"mean_charges_e": {"Os": 1.23, "H": 0.02, "C": -0.19, "P": 1.64, "O": -0.92}, "charges_of_unlike_sites_e": {"H1": 0.0, "H2": 0.01, "H3": 0.04, "H4": 0.05, "H5": 0.05, "H6": 0.0, "H7": 0.01, "H8": 0.03, "H9": 0.03, "H10": 0.02, "H11": 0.0, "H12": 0.03, "H13": 0.0, "H14": 0.0, "H15": 0.04, "H16": -0.01, "H17": 0.04, "H18": 0.01, "H19": 0.0, "H20": 0.0, "H21": 0.01, "C1": -0.52, "C2": -0.53, "C3": -0.03, "C4": -0.53, "C5": -0.01, "C6": -0.02, "C7": 0.0, "C8": -0.01, "C9": -0.02}, "mean_basin_volumes_Å3": {"Os": 22.9, "H": 6.5, "C": 9.3, "P": 10.5, "O": 18.4}}, "structure": {"cell": {"a": 7.666, "b": 7.69, "c": 9.132, "alpha": 98.45, "beta": 91.36, "gamma": 100.7}, "sites": [["Os", "1a", 0, 0, 0], ["H", "2i", 0.0623, 0.4363, 0.4006], ["H", "2i", 0.0748, 0.7451, 0.4492], ["H", "2i", 0.0965, 0.0155, 0.641], ["H", "2i", 0.1337, 0.5781, 0.1802], ["H", "2i", 0.1219, 0.5758, 0.9292], ["H", "2i", 0.1572, 0.4351, 0.666], ["H", "2i", 0.1734, 0.1655, 0.4485], ["H", "2i", 0.2428, 0.4026, 0.1054], ["H", "2i", 0.267, 0.8995, 0.426], ["H", "2i", 0.2806, 0.1579, 0.2791], ["H", "2i", 0.2846, 0.712, 0.5108], ["H", "2i", 0.319, 0.407, 0.7948], ["H", "2i", 0.3354, 0.5549, 0.2645], ["H", "2i", 0.354, 0.3371, 0.4266], ["H", "2i", 0.3374, 0.8421, 0.0477], ["H", "2i", 0.374, 0.5678, 0.6754], ["H", "2i", 0.3602, 0.1083, 0.8231], ["H", "2i", 0.4106, 0.1371, 0.6386], ["H", "2i", 0.435, 0.6496, 0.0117], ["H", "2i", 0.4693, 0.956, 0.7131], ["H", "2i", 0.4798, 0.8178, 0.8992], ["C", "2i", 0.1128, 0.3558, 0.3079], ["C", "2i", 0.1882, 0.9235, 0.6524], ["C", "2i", 0.2105, 0.4803, 0.2081], ["C", "2i", 0.216, 0.6465, 0.8592], ["C", "2i", 0.2034, 0.8129, 0.5019], ["C", "2i", 0.2369, 0.2471, 0.3694], ["C", "2i", 0.2687, 0.5069, 0.7409], ["C", "2i", 0.3675, 0.038, 0.7113], ["C", "2i", 0.3762, 0.7463, 0.9601], ["P", "2i", 0.0803, 0.798, 0.7945], ["O", "2i", 0.0063, 0.1658, 0.8879]], "relaxed_in": "r²SCAN+rVV10", "starting_structure": "a measured one from the Crystallography Open Database"}, "ground_state": {"method": "r²SCAN+rVV10", "program": "our DFT code", "energy_above_hull_meV_per_atom": 116, "magnetic_order": "none"}, "run_times": {"this_property": ["Our DFT code, r²SCAN+rVV10 single point with Bader charges (65 atoms, 80 k-points): 25 s on 16 vCPUs (AMD EPYC)."]}}